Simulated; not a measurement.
{"formula": "CaNi2O3(O2)", "space_group": "Pmmn", "property": "Bader charges", "method": {"name": "r²SCAN+U (U = 2.4 eV on Ni), with Bader's analysis of the density", "program": "our DFT code", "known_error": "In our tests on over 100 crystals, our DFT code's and VASP's mean charges of an element differed by 0.01 e in the median, and by about 0.3 e at most, in perchlorates, where our DFT code's match a calculation with all the electrons."}, "notes": ["Sites are numbered by element in the order of the structure's list, and are given only where an element's atoms differ by 0.05 e or more.", "A Bader charge is not an oxidation state: in a salt it's usually smaller, and in an alloy it also counts how the atoms share the space.", "Our own script averages the atoms' charges, and gives any maximum of the density on a bond between two like atoms of a non-metal or metalloid to those atoms.", "The remaining notes are on the crystal's structure and ground state.", "In our tests on oxides, the gap in r²SCAN with a U missed measured ones by 0.5 eV on average, and was about as often too wide as too narrow.", "r²SCAN+U can choose the wrong magnetic order, or give one to a crystal that really has none."], "values": {"mean_charges_e": {"Ca": 1.63, "Ni": 1.45, "O": -0.9}, "charges_of_unlike_sites_e": {"O1": -1.08, "O2": -1.05, "O3": -0.67}, "mean_basin_volumes_Å3": {"Ca": 12.4, "Ni": 9.1, "O": 13.9}}, "structure": {"origin_choice": 2, "cell": {"a": 3.633, "b": 10.413, "c": 5.433}, "sites": [["Ca", "2a", 0.25, 0.25, 0.0584], ["Ni", "4e", 0.25, 0.6002, 0.5134], ["O", "2b", 0.25, 0.75, 0.6811], ["O", "4e", 0.25, 0.068, 0.3955], ["O", "4e", 0.25, 0.6792, 0.1881]], "relaxed_in": "r²SCAN+U (U = 2.4 eV on Ni)", "starting_structure": "a calculated one from the Alexandria database"}, "ground_state": {"method": "r²SCAN+U", "program": "our DFT code", "energy_above_hull_meV_per_atom": 124, "magnetic_order": "antiferromagnetic"}, "notes_on_the_results": {"notes": ["The basins leave out 3% of the cell, where the density is under 0.001 electrons per bohr³."]}, "run_times": {"this_property": ["Our DFT code, r²SCAN+U single point with Bader charges (32 atoms, 240 k-points, spin-polarised): 1.8 min on 16 vCPUs (AMD EPYC)."]}}